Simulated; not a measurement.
{"formula": "MgAl2TiO6", "space_group": "R3", "property": "relaxed structure and formation energy", "method": {"name": "r²SCAN", "program": "dft", "known_error": "On oxides and halides in our tests, it missed measured formation enthalpies by 0.07 eV per atom and volumes by 1% on average. Its competing phases and elements may have used one too. Put on one zero, their energies agreed within 0.13 meV per atom in nine of ten, but about one magnetic run in fifty ended in another state."}, "notes": ["A learned potential took the relaxation's first steps, and DFT finished it. No distortion of lower symmetry was looked for, except any that an order of spins or orbitals brings, so the crystal may be unstable against one.", "The hull is built from a list of measured and predicted phases of these elements, in the same method. Most of those were relaxed by a learned potential and then loosely by DFT, which in a few left the potential's cell as it was.", "In our tests the cohesive energies of 22 transition metals missed by 0.4 eV per atom on average, and a compound carries its elements' errors in proportion.", "A label such as Al1 counts that element's sites, in the structure's order.", "Our list of phases has no other structure of this formula, so none was compared.", "In a wide-gap oxide of Ti, V, Nb, Ta, Mo or W, the gap in r²SCAN is typically 0 to 15% below the measured edge of absorption, by our tests."], "values": {"formation_energy_eV_per_atom": -3.23, "energy_above_hull_meV_per_atom": 46, "cohesive_energy_eV_per_atom": 6.29, "band_gap_eV": 3.9, "gap_is_direct": false, "least_direct_gap_eV": 3.97, "density_g_per_cm3": 3.98, "volume_Å3_per_atom": 9.26, "magnetic_order": "none", "dimensions_of_bonding": 3, "is_polar": true, "nearest_neighbours_Å": {"Al–O": 1.84, "Ti–O": 1.9, "Mg–O": 2.0}, "neighbours": {"Mg": "6 O (3 at 2.00 and 3 at 2.16 Å) [MgO₆ octahedron, angles 76 to 107°]", "Al1": "6 O (3 at 1.84 and 3 at 2.01 Å) [AlO₆ octahedron, angles 82 to 100°]", "Al2": "6 O (3 at 1.90 and 3 at 1.95 Å) [AlO₆ octahedron, angles 81 to 97°]", "Ti": "6 O (3 at 1.90 and 3 at 2.04 Å) [TiO₆ octahedron, angles 76 to 106°]", "O1": "1 Ti at 1.90 Å, 2 Al at 1.90 and 2.01 Å and 1 Mg at 2.16 Å", "O2": "2 Al at 1.84 and 1.95 Å, 1 Mg at 2.00 Å and 1 Ti at 2.04 Å"}, "shortest_distances_of_other_pairs_Å": {"Al–Ti": 2.72, "Mg–Al": 2.83, "Al–Al": 3.56, "Mg–Ti": 3.57}, "lowest_mixture_of_other_formulas": [{"formula": "MgTi2O5", "space_group": "Cmcm", "share_of_atoms": 0.4, "formation_energy_eV_per_atom": -3.275, "structure_is_from": "the Materials Project"}, {"formula": "MgAl2O4", "space_group": "Fd-3m", "share_of_atoms": 0.35, "formation_energy_eV_per_atom": -3.254, "structure_is_from": "the Materials Project"}, {"formula": "Al2O3", "space_group": "R-3c", "share_of_atoms": 0.25, "formation_energy_eV_per_atom": -3.308, "structure_is_from": "the Materials Project"}], "energy_above_that_mixture_meV_per_atom": 46}, "structure": {"cell": {"a": 4.918, "c": 13.263}, "sites": [["Mg", "3a", 0, 0, 0], ["Al", "3a", 0, 0, 0.2132], ["Al", "3a", 0, 0, 0.7088], ["Ti", "3a", 0, 0, 0.5036], ["O", "9b", 0.03, 0.3474, 0.7814], ["O", "9b", 0.0552, 0.7004, 0.2782]], "relaxed_in": "r²SCAN", "before_relaxation": {"source": "a calculated one from the Alexandria database", "space_group": "R3", "cell": {"a": 4.966, "c": 13.403}, "sites": [["Mg", "3a", 0, 0, 0], ["Al", "3a", 0, 0, 0.2142], ["Al", "3a", 0, 0, 0.7092], ["Ti", "3a", 0, 0, 0.5037], ["O", "9b", 0.0296, 0.3473, 0.7822], ["O", "9b", 0.056, 0.701, 0.279]]}}, "notes_on_the_results": {"notes": ["Through its 6 O, Mg shares a face with 1 Al, edges with 3 Al, and corners with 3 Al and 6 Ti. Through its 6 O, Al1 shares a face with 1 Mg, edges with 3 Ti, and corners with 3 Mg and 6 Al (Al–O–Al 136 to 140°). Through its 6 O, Al2 shares a face with 1 Ti, edges with 3 Mg, and corners with 6 Al (Al–O–Al 136 to 140°) and 3 Ti. Through its 6 O, Ti shares a face with 1 Al, edges with 3 Al, and corners with 6 Mg and 3 Al.", "The formation energy is relative to hcp Mg, fcc Al, ω-Ti (lower in r²SCAN than its usual form) and O₂ molecules.", "No moments survive from a start with parallel spins.", "The band gap is indirect, from a point near k = (0, 0, 0.44) to the zone-boundary point k = (0.5, 0, 0.5). The least direct gap lies at a point near k = (0, 0, 0.14). Here k is in the reciprocal axes of the conventional cell."]}, "run_times": {"relaxation_and_ground_state": ["The learned potential PET-MAD, first guess at the structure, which DFT may not use (10 atoms): 13 s on 4 vCPUs (AMD EPYC).", "r²SCAN single point, 2 runs (10 atoms): 9 s (100 k-points, spin-polarised) and 13 s (432 k-points) on 4 vCPUs (AMD EPYC).", "r²SCAN relaxation (10 atoms, 100 k-points, 6 steps): 12 s on 4 vCPUs (AMD EPYC).", "r²SCAN single point with band energies, 3 runs (10 atoms, 100 k-points): from 7 s (bands at 7 k-points) to 18 s (bands at 146 k-points) on 4 vCPUs (AMD EPYC), summing to 35 s.", "Together these used 5.5 vCPU-minutes."]}}